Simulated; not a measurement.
{"formula": "ScNpO4", "space_group": "Cmmm", "property": "refractive index and optical absorption", "method": {"name": "r²SCAN by independent particles, moved to HSE06's gap, without excitons, local fields, phonons or spin–orbit coupling", "program": "dft", "known_error": "We have no test on magnets, and in our tests on 54 other crystals with direct gaps over 1.2 eV, it missed the refractive index measured below the gap by 3% on average."}, "notes": ["Spin–orbit coupling, which is left out, splits a partly filled f shell, and may change the gap and this spectrum markedly.", "The onsets share the error of HSE06's gap. We have no test on such magnets, and in our tests on four magnetic dioxides of actinides HSE06 missed the measured gap by 0.3 eV on average.", "The remaining notes are on the crystal's structure and ground state.", "A partly filled 5f shell has several states in r²SCAN, and a calculation can end in one that is up to 0.1 eV per atom above the lowest, with another gap and another ranking of the magnetic orders.", "The ground state's moments on neptunium are the spins alone, without the orbital moments that spin–orbit coupling brings. The real moments on neptunium, and their order, may be quite different, or they may vanish.", "r²SCAN puts the filled 5f levels of neptunium too high and the empty ones too low, so the real gap may be much wider than r²SCAN's, as it was by 1.5 to 2 eV in our tests of three dioxides.", "With spin–orbit coupling a gap in r²SCAN is usually too narrow, so it needn't be nearer the real one than the gap without.", "r²SCAN can choose the wrong magnetic order, or give one to a crystal that really has none."], "caution": "Some of these results are doubtful; see the notes after them.", "structure": {"cell": {"a": 6.733, "b": 6.845, "c": 3.452}, "sites": [["Sc", "2a", 0, 0, 0], ["Np", "2c", 0.5, 0, 0.5], ["O", "4h", 0.1952, 0, 0.5], ["O", "4i", 0, 0.3031, 0]], "relaxed_in": "r²SCAN", "starting_structure": "a calculated one from the Alexandria database"}, "values": {"refractive_index_at_long_wavelengths": 2.16, "electronic_permittivity": 4.66, "refractive_index_at_589_nm": 2.25, "refractive_index_at_589_nm_by_polarisation": {"along a": 2.23, "along b": 2.02, "along c": 2.47}, "birefringence_at_long_wavelengths": 0.327, "birefringence_at_589_nm": 0.443, "abbe_number": 15, "onset_of_direct_absorption_at_1_per_μm_eV": 3.27, "onset_above_band_gap_eV": 0.08, "onset_of_direct_absorption_at_10_per_μm_eV": 3.32, "direct_absorption_at_589_nm_per_μm": 0, "efficiency_of_an_ideal_solar_cell_0.5_μm_thick_by_direct_absorption_percent": 2.4}, "ground_state": {"method": "r²SCAN", "program": "dft", "energy_above_hull_meV_per_atom": 45, "magnetic_order": "antiferromagnetic"}, "notes_on_the_results": {"notes": ["Every transition is moved up by 2.24 eV, which makes the least direct gap 3.27 eV, as in HSE06. The band gap in HSE06 is 3.19 eV, and without phonons nothing is absorbed between the two.", "The transition across r²SCAN's least direct gap is forbidden or nearly so: its Kane energy 2|p|²/m is under 0.01 eV. No transition at that point up to 3.0 eV higher has a mean Kane energy of 1 eV. But absorption is strong just above that gap, so the transition across the least direct gap doesn't describe the edge.", "Some polarisation reaches 1 per μm at 3.27 eV, and at 4.01 eV all of them do, a spread of 0.74 eV. By axis, it is first reached at 3.36 eV along a, 3.35 eV along b and 3.27 eV along c.", "Up to 10 eV, the mean ε₂, smoothed by 0.1 eV, has peaks of 4.7 at 3.6 eV, 4.0 at 6.3 eV and 6.2 at 8.7 eV.", "Sunlight (AM1.5G) offers 1.1 mA/cm² above the band gap of 3.19 eV, of which a film 500 nm thick on a mirror, with no reflection at its front, absorbs 0.9 by direct transitions. With only the radiative loss of a perfect absorber with that gap, a film's efficiency would be 2.4%. That is as uncertain as the absorption near the edge.", "The shift exceeds the gap that it corrects, so the strength of the absorption near the edge is uncertain. Where that absorption is strong, the index is uncertain too, even at long wavelengths. In a magnet one shift for all transitions is crude, and those within an ion's own shell, which colour many such crystals, are missing. Its magnetic order, with its orbitals, has less symmetry than the given structure, and so adds to any difference between polarisations. Domains, or warmth, would average that part out. With Np, spin–orbit coupling could lower the edge by anything from almost nothing to about 1.2 eV, and no value from this spectrum is corrected for that. If p, d or f levels of Np form a band edge, spin–orbit coupling mixes them, which can brighten a weak or forbidden transition, though not one that parity forbids, and can shrink the spread between polarisations. r²SCAN misplaces the f levels of Np, so the transitions from or to them are unreliable.", "The order of its spins splits polarisations that the given structure makes alike, so the spread of the onsets is unsure, and the birefringence may owe something to that order.", "The remaining notes are on the crystal's structure and ground state.", "In its magnetic order, a distortion strains the crystal by up to 1.0% and shifts atoms by up to 0.05 Å, which is averaged out in the structure that is given."]}, "run_times": {"this_property": ["HSE06 single point with band energies, 2 runs (12 atoms, 50 k-points, bands at 9 k-points, spin-polarised): 5.9 to 16 min each on 16 vCPUs (Intel Xeon).", "PBEsol+U single point, 2 runs (12 atoms, 18 k-points, spin-polarised): 13 to 21 s each on 4 vCPUs (Intel Xeon).", "PBEsol+U search for the lowest filling of the orbitals (12 atoms, 18 k-points, spin-polarised, light settings): 2.4 min on 4 vCPUs (Intel Xeon).", "r²SCAN single point with independent-particle optics, 2 runs (12 atoms, 224 k-points, spin-polarised): 37 s (1 k-point for the optics, 50 empty bands) and 8.2 min (70 empty bands, k·p interpolation between the k-points) on 16 vCPUs (Intel Xeon).", "Together these used 8.5 vCPU-hours."]}}